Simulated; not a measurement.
{"formula": "Dy2BiO2", "space_group": "I4/mmm", "property": "relaxed structure and formation energy", "method": {"name": "r²SCAN", "program": "our DFT code", "known_error": "On compounds of trivalent lanthanides with 4f in the core in our tests, it missed measured volumes by 1.5% and five formation enthalpies by 0.1 eV per atom on average. Its competing phases and elements may have used one too. Put on one zero, their energies agreed within 0.13 meV per atom in nine of ten, but about one magnetic run in fifty ended in another state."}, "notes": ["A learned potential took the relaxation's first steps, and DFT finished it. No distortion of lower symmetry was looked for, except any that an order of spins or orbitals brings, so the crystal may be unstable against one.", "The values with spin–orbit coupling rest on a further run, with no atom moved. All the others leave it out. In our tests on six compounds, our DFT code and VASP differed by 0.01 eV per atom on average in the coupling's effect on the formation energy. The coupling's change in the states at the Fermi level is from a coarse mesh of k-points, which in our tests left it up to 0.06 per eV per atom off.", "The hull is built from a list of measured and predicted phases of these elements, in the same method. Most of those were relaxed by a learned potential and then loosely by DFT, which in a few left the potential's cell as it was.", "The states at the Fermi level are averaged over about 0.1 eV.", "Our list of phases has no other structure of this formula, so none was compared.", "Dy is calculated as trivalent, with its 4f electrons held in the core, so their moment and levels are left out. Its PAW file is pslibrary's, regenerated with an added f projector that was set by agreement with VASP.", "Its values with spin–orbit coupling are our DFT code's without it, plus the changes that VASP finds in r²SCAN, since our DFT code can't add it with our PAW files that hold 4f electrons in the core."], "structure": {"cell": {"a": 3.857, "c": 13.461}, "sites": [["Dy", "4e", 0, 0, 0.3319], ["Bi", "2a", 0, 0, 0], ["O", "4d", 0, 0.5, 0.25]], "relaxed_in": "r²SCAN", "before_relaxation": {"source": "a calculated one from the Materials Project", "space_group": "I4/mmm", "cell": {"a": 3.858, "c": 13.46}, "sites": [["Dy", "4e", 0, 0, 0.3318], ["Bi", "2a", 0, 0, 0], ["O", "4d", 0, 0.5, 0.25]]}}, "values": {"formation_energy_eV_per_atom": -2.977, "energy_above_hull_meV_per_atom": 0, "band_gap_eV": 0.0, "states_at_fermi_level_per_eV_per_atom": 0.12, "unenhanced_sommerfeld_coefficient_mJ_per_K2_per_mol_of_atoms": 0.27, "density_g_per_cm3": 9.39, "volume_Å3_per_atom": 20.03, "magnetic_order_without_4f_moments": "none", "formation_energy_with_spin_orbit_eV_per_atom": -2.967, "band_gap_with_spin_orbit_eV": 0.0, "states_at_fermi_level_with_spin_orbit_per_eV_per_atom": 0.1, "dimensions_of_bonding": 3, "is_polar": false, "nearest_neighbours_Å": {"Dy–O": 2.22, "Dy–Bi": 3.54}, "neighbours": {"Dy": "4 O at 2.22 Å, 4 Dy at 3.51 Å and 4 Bi at 3.54 Å", "Bi": "8 Dy at 3.54 Å", "O": "4 Dy at 2.22 Å"}, "shortest_distances_of_other_pairs_Å": {"Bi–Bi": 3.86}, "lowest_mixture_of_other_formulas": [{"formula": "Dy2O3", "space_group": "Ia-3", "share_of_atoms": 0.667, "formation_energy_eV_per_atom": -3.904, "structure_is_from": "the Materials Project"}, {"formula": "DyBi", "space_group": "Fm-3m", "share_of_atoms": 0.267, "formation_energy_eV_per_atom": -1.102, "structure_is_from": "the Materials Project"}, {"formula": "Bi", "share_of_atoms": 0.067}], "energy_above_that_mixture_meV_per_atom": -81}, "measured": ["Measured: band gap 0 eV (ThCr2Si2 type, a metal, no gap)."], "notes_on_the_results": {"notes": ["The formation energy is relative to hcp Dy (with weak ferromagnetic 5d moments in r²SCAN; another order or stacking of that metal may lie slightly lower), rhombohedral Bi and O₂ molecules.", "The relaxed crystal is itself among the listed phases, one from the Materials Project, and the Materials Project or the COD lists a sample in its space group.", "Formation energies here have false steps from one lanthanide to the next. In our tests against measurement, and relative to La₂O₃, the sesquioxides in plain r²SCAN are bound too weakly by 0.4 eV for each Pr, 0.25 for Nd and 0.1 for Sm, and too strongly for Tb to Tm. The steps are smaller in alloys. The energy above the hull mostly cancels these steps. These calculations overstate the lanthanides' contraction. In our r²SCAN tests against measured cells, insulators' volumes were typically 2% too large with Pr or Nd and 1 to 2% too small with Dy to Tm, against 0.5% too large with Y, La or Lu.", "No lower state came from starting with parallel spins.", "In r²SCAN the crystal came out without moments, but a metal with much Dy can have a lower state with weak 5d moments, as the element has. Its formation energy, and any height above the hull, would then be slightly too high."]}, "run_times": {"relaxation_and_ground_state": ["The learned potential PET-OMat, first guess at the structure, which DFT may not use (5 atoms): 8 s on 4 vCPUs (Intel Xeon).", "Our DFT code, r²SCAN single point, 5 runs (5 atoms): from 5 s (400 k-points, spin-polarised, light settings) to 10 s (972 k-points) on 4 vCPUs (AMD EPYC), summing to 35 s.", "Our DFT code, r²SCAN relaxation (5 atoms, 400 k-points, 5 steps): 8 s on 4 vCPUs (AMD EPYC).", "Our DFT code, r²SCAN single point with band energies (5 atoms, 400 k-points, bands at 210 k-points): 9 s on 4 vCPUs (AMD EPYC)."]}}